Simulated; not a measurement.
{"formula": "CoNiP", "space_group": "P4/nmm", "property": "orbital make-up of the electronic states", "method": {"name": "r²SCAN, with Löwdin's projections of the states", "program": "our DFT code", "known_error": "In our tests on 61 crystals, our DFT code and VASP agreed within 0.05 eV on a centre and 1 point on a share nine times in ten, but another choice of orbitals often changes a share by 10 to 60% of itself, and typically moves a centre by 0.1 eV, or by 0.3 for an early metal's d and 0.7 for a metal's p."}, "notes": ["Our DFT code projects the states on free atoms' orbitals, made orthogonal by Löwdin's method, and our own script averages over energy, so counts and shares are approximate.", "A shell's centre is the mean energy of the middle 80% of its filled states, over all its element's atoms, and its marks are the means around their 10% and 90% points. Its count includes its share of the bonds, so a formally empty shell has one too.", "Energies are from the Fermi level, and states are counted down to −12 eV, or −17 for P 3p. A shell may have gaps between its marks, so its centre is a mean and needn't be a level. Weight in a distant band can pull a mark far out, and the centre too.", "Densities of states are of both spins, and are converged to about 5%, except beside narrow peaks and in dips. Those at the Fermi level are averaged over about 0.1 eV, so beside a steep edge they take in its tail.", "The rest of the states lies in shells that aren't named, such as most elements' outer s, or in no orbital, as between the atoms. Most metals' empty p shells aren't projected on, so their neighbours' counts and shares take in part of that weight.", "The remaining notes are on the crystal's structure and ground state.", "r²SCAN puts the magnetic metals Cr, Fe and Co too low in energy beside many of their compounds, so one that has been made can seem unstable, most of all where that element is among its competing phases."], "caution": "The crystal's structure or ground state is in some doubt; see the notes after the results.", "structure": {"origin_choice": 2, "cell": {"a": 3.359, "c": 5.671}, "sites": [["Co", "2c", 0.25, 0.25, 0.3687], ["Ni", "2a", 0.75, 0.25, 0], ["P", "2c", 0.25, 0.25, 0.7373]], "relaxed_in": "r²SCAN", "starting_structure": "a calculated one from the Alexandria database"}, "values": {"filled_shells": {"Co 3d": {"electrons_per_atom": 8.0, "centre_eV": -1.83, "lower_mark_eV": -4.4, "upper_mark_eV": -0.7}, "Ni 3d": {"electrons_per_atom": 8.8, "centre_eV": -2.83, "lower_mark_eV": -5.3, "upper_mark_eV": -1.0}, "P 3p": {"electrons_per_atom": 3.7, "centre_eV": -5.87, "lower_mark_eV": -7.9, "upper_mark_eV": -2.9}}, "states_at_the_fermi_level_per_eV_per_atom": 0.14, "mean_states_per_eV_per_atom_in_ranges_from_the_fermi_level": {"−1.5 to 0 eV": 1.22, "−0.3 to 0 eV": 0.19, "0 to 0.3 eV": 0.16, "0 to 1.5 eV": 0.52}, "shares_at_the_fermi_level_percent": {"Co 3d": 47, "Ni 3d": 29, "P 3p": 18, "the rest": 7}, "states_at_the_fermi_level_per_eV_per_atom_of_its_element": {"Co 3d": 0.19, "Ni 3d": 0.12, "P 3p": 0.074}}, "ground_state": {"method": "r²SCAN", "program": "our DFT code", "energy_above_hull_meV_per_atom": 82, "magnetic_order": "none"}, "notes_on_the_results": {"notes": ["Within 1.5 eV of the Fermi level the density of states, per eV and atom and averaged over about 0.1 eV, is highest (2.69) at −0.85 eV. It stays above half of that from −0.97 to −0.53 eV. Within 1.5 eV of the Fermi level it is lowest (0.13) at −0.05 eV.", "The remaining notes are on the crystal's structure and ground state.", "The crystal lies 82 meV per atom above another structure of this formula, one built by analogy with a form of FeCoP, in space group Pnma."]}, "run_times": {"this_property": ["Our DFT code, r²SCAN single point with density of states (6 atoms, 726 k-points, 4,800-point k-mesh for the density of states): 32 s on 4 vCPUs (Intel Xeon)."]}}